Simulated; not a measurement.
{"formula": "TiMnRuSb", "space_group": "F-43m", "property": "Bader charges", "method": {"name": "r²SCAN, with Bader's analysis of the density", "program": "our DFT code", "known_error": "In our tests on over 100 crystals, our DFT code's and VASP's mean charges of an element differed by 0.01 e in the median, and by about 0.3 e at most, in perchlorates, where our DFT code's match a calculation with all the electrons."}, "notes": ["A Bader charge is not an oxidation state: in a salt it's usually smaller, and in an alloy it also counts how the atoms share the space.", "Our own script averages the atoms' charges, and gives any maximum of the density on a bond between two like atoms of a non-metal or metalloid to those atoms.", "The values leave out spin–orbit coupling."], "caution": "The crystal's structure or ground state is in some doubt; see the notes after the results.", "values": {"mean_charges_e": {"Ti": 1.35, "Mn": -0.15, "Ru": -1.1, "Sb": -0.1}, "mean_basin_volumes_Å3": {"Ti": 9.5, "Mn": 12.8, "Ru": 17.9, "Sb": 17.8}}, "structure": {"cell": {"a": 6.143}, "sites": [["Ti", "4a", 0, 0, 0], ["Mn", "4c", 0.25, 0.25, 0.25], ["Ru", "4d", 0.75, 0.75, 0.75], ["Sb", "4b", 0.5, 0.5, 0.5]], "relaxed_in": "r²SCAN", "starting_structure": "a calculated one from the Open Quantum Materials Database"}, "ground_state": {"method": "r²SCAN", "program": "our DFT code", "energy_above_hull_meV_per_atom": 204, "magnetic_order": "none"}, "notes_on_the_results": {"notes": ["The remaining notes are on the crystal's structure and ground state.", "In r²SCAN, a gap as narrow as this crystal's is often half the real one, or less."]}, "run_times": {"this_property": ["Our DFT code, r²SCAN single point with Bader charges (4 atoms, 9×9×9 k-mesh): 9 s on 4 vCPUs (AMD EPYC)."]}}